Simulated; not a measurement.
{"formula": "Mn2Rh3In", "space_group": "Cmmm", "property": "magnetic ground state among collinear orders", "method": {"name": "r²SCAN", "program": "dft", "known_error": "On metals of V to Ni other than oxides and halides in our tests, it told rightly whether a magnet has a net moment or is an antiferromagnet in 82 of 96, made strong magnets' net moments 14% too large on average, and gave moments to 13 of 22 that have no magnetic order. Its competing phases and elements may have used any of our builds. Put on one zero, their energies agreed within 0.13 meV per atom in nine of ten, but about one magnetic run in fifty ended in another state."}, "notes": ["The moments are spins alone, and a site's is that within a sphere whose radius is about 0.4 of its atom's shortest bond.", "A label such as Rh2 counts that element's sites, in the structure's order.", "Plain r²SCAN's moments in the antiferromagnetic metals that we tested were about right where the measured ones are large, but 1 to 2 μB too high where those are about 2 μB or less. Plain r²SCAN also gives moments, small or large, to many metals that have no magnetic order.", "r²SCAN's large moments on Mn made several metals' volumes over 5% too large in our tests."], "caution": "Some of these results are doubtful; see the notes after them.", "structure": {"cell": {"a": 4.343, "b": 13.065, "c": 3.151}, "sites": [["Mn", "4i", 0, 0.331, 0], ["Rh", "2c", 0.5, 0, 0.5], ["Rh", "4j", 0, 0.1701, 0.5], ["In", "2a", 0, 0, 0]], "relaxed_in": "r²SCAN", "starting_structure": "a calculated one from the Alexandria database"}, "values": {"magnetic_order": "antiferromagnetic", "kind_of_order_is_decided_in_this_method": true, "net_moment_μB_per_formula_unit": 0.0, "site_moments_μB": {"Mn": [3.96, -3.96], "Rh2": [0.47, -0.47]}, "list_of_orders": [{"order": "the ground state's order (spins opposed in none of the Mn–Mn pairs at 3.07 Å, none at 3.11 Å, none at 4.37 Å and all at 4.40 Å)", "energy_meV_per_magnetic_atom": -10.1}, {"order": "parallel spins", "energy_meV_per_magnetic_atom": 0}, {"order": "spins opposed in all of the Mn–Mn pairs at 3.07 Å, none at 3.11 Å, 2/3 at 4.37 Å and none at 4.40 Å", "energy_meV_per_magnetic_atom": 19.3}, {"order": "spins opposed in half of the Mn–Mn pairs at 3.07 Å, none at 3.11 Å, 2/3 at 4.37 Å and none at 4.40 Å", "energy_meV_per_magnetic_atom": 34}]}, "ground_state": {"method": "r²SCAN", "program": "dft", "energy_above_hull_meV_per_atom": 17}, "notes_on_the_results": {"notes": ["By their coarse meshes of k-points, the list's energies can be several meV off.", "Spins are parallel out to 4.37 Å, and opposed in all of the Mn–Mn pairs at 4.42 Å and in none at 5.37 Å. The spins form (010) layers 2.1 to 4.4 Å apart, two up and two down.", "This is the lowest state found from 13 collinear starts. The list's distances and energies, per Mn, are from rougher runs with fewer k-points, on the structure relaxed from parallel spins. With the two compared states relaxed and with the full k-points, this state lies 15.2 meV per Mn below parallel spins. The list leaves out further states, from +43 up."]}}